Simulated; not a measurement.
{"material": "amorphous As₃₂Te₄₂Se₂₆", "nominal_atomic_percent": {"As": 32.0, "Se": 26.0, "Te": 42.0}, "how_its_cells_were_made": "A learned potential (a NEP) cooled 6 melts of about 100 atoms (starting temperature 1200 K) at 0.7 K/ps, under 0.3 GPa, and another, PET-MAD, annealed them. VASP, in r²SCAN+rVV10 without spin, then relaxed each glass's atoms and volume at 0 K. The melts were cooled under a load, which was chosen to bring six trial glasses near their measured densities. So fast a quench leaves more disorder than a real glass has, and the composition may really crystallise or unmix.", "cell": "Number 5 of 5. One cell's values scatter about the glass's.", "atoms_in_the_cell": {"As": 32, "Se": 26, "Te": 42}, "structure": {"method": "A learned potential's quench, last relaxed in r²SCAN+rVV10 by our DFT code.", "cubic_cell_side_angstrom": 14.755, "positions_angstrom": {"As": [[1.59, 4.99, 1.05], [1.33, 12.35, 2.69], [3.94, 11.86, 0.48], [13.0, 0.9, 14.52], [10.81, 1.33, 0.9], [12.6, 10.7, 5.42], [4.89, 11.4, 8.8], [2.55, 4.58, 7.41], [9.61, 5.5, 3.65], [10.17, 8.2, 5.83], [4.36, 2.39, 5.44], [12.96, 5.31, 9.38], [14.07, 6.65, 13.34], [0.09, 8.88, 12.47], [11.29, 0.33, 4.07], [7.16, 3.23, 12.49], [9.47, 10.1, 11.08], [1.75, 12.95, 9.11], [2.34, 1.25, 8.74], [6.62, 10.17, 14.32], [4.74, 8.22, 5.94], [4.34, 0.35, 2.42], [8.28, 8.54, 2.89], [4.31, 2.81, 14.39], [11.57, 8.97, 3.83], [7.8, 5.9, 6.86], [1.57, 10.2, 5.73], [2.12, 1.59, 4.64], [9.49, 0.39, 6.84], [8.99, 4.39, 9.78], [6.29, 0.09, 0.88], [12.39, 9.67, 10.28]], "Se": [[9.97, 10.3, 2.6], [11.85, 14.67, 6.39], [14.2, 9.2, 6.43], [5.66, 2.1, 3.42], [9.22, 1.43, 4.57], [10.3, 3.61, 0.24], [7.98, 8.97, 5.22], [12.89, 7.64, 0.39], [3.46, 4.02, 2.03], [8.72, 3.94, 2.06], [5.69, 9.72, 10.33], [5.08, 2.1, 12.05], [1.44, 10.0, 3.29], [7.15, 5.25, 11.14], [3.85, 3.09, 8.91], [3.43, 14.37, 10.15], [2.39, 7.85, 6.22], [3.78, 4.7, 5.31], [4.32, 10.09, 13.64], [6.19, 4.25, 14.48], [2.68, 10.77, 9.51], [14.63, 8.54, 10.11], [5.14, 10.55, 6.56], [7.74, 3.71, 7.79], [12.8, 10.2, 12.61], [10.02, 6.42, 9.05]], "Te": [[11.08, 1.46, 11.18], [7.37, 12.91, 2.29], [7.91, 8.54, 9.56], [14.73, 1.59, 1.58], [12.77, 12.07, 9.24], [12.82, 6.14, 5.88], [4.83, 6.88, 2.31], [12.67, 5.44, 1.79], [12.71, 3.36, 12.9], [9.84, 8.7, 13.3], [11.91, 5.83, 11.84], [2.7, 7.53, 0.56], [8.15, 12.86, 6.56], [5.55, 6.77, 7.98], [6.32, 0.05, 7.17], [14.6, 5.84, 3.68], [1.35, 12.1, 0.05], [9.41, 0.4, 13.55], [13.52, 12.91, 2.9], [1.55, 1.22, 12.94], [0.13, 12.95, 5.78], [5.06, 13.12, 3.99], [7.26, 7.77, 13.53], [0.28, 1.96, 10.57], [9.67, 14.08, 9.76], [12.71, 13.02, 0.23], [2.26, 4.17, 13.24], [12.15, 2.91, 8.76], [14.66, 13.09, 10.99], [0.72, 2.9, 6.45], [10.7, 10.41, 7.23], [5.84, 9.56, 2.44], [10.92, 4.11, 5.55], [2.67, 14.04, 5.85], [4.93, 13.74, 13.69], [7.04, 5.21, 4.41], [12.84, 2.48, 3.52], [7.13, 0.38, 9.9], [9.64, 12.39, 13.86], [7.55, 11.66, 12.02], [0.71, 4.71, 10.18], [3.51, 6.81, 12.78]]}}, "density": {"method": "The volume that VASP's r²SCAN+rVV10 gave after the learned potential's quench.", "known_error": "It was about 4% under the measured density in 32 chalcogenide glasses and films.", "g_per_cm3": 5.07}, "thermal_conductivity": {"method": "Calculated by the harmonic theory of Allen and Feldman, in r²SCAN+rVV10 without spin, by our plane-wave PAW DFT code. That relaxed the cell's atoms again at its volume, to 0.003 eV/Å, and found its force constants by perturbation theory, at 300 eV and Γ. They were interpolated to 4×4×4 wavevectors, with the long-ranged forces of the Born charges. A mode's diffusivity sums its couplings to the others by the heat flux, and we gave that sum's delta function a Gaussian's standard deviation of 0.32 meV, which is four spacings of the lower half of the modes. The modes have Bose–Einstein statistics, and the structure is frozen at every temperature. Anharmonicity, the long free paths of sound waves, any electrons' heat and a film's interfaces are left out.", "known_error": "It usually reads low, and it failed its check on changes. For about 35 chalcogenide glasses and films at room temperature, it gave a median of about 0.75 of the measured value, and 0.6 to 1.15 for eight in ten. Most bulk selenides read about 0.7, as did Ge₂Sb₂Te₅, the best-measured film, while one laboratory's films and two Te-rich glasses mostly read high. It followed the changes among bulk Ge–Ga–Se glasses, but among like tellurides it did worse than assuming none. Other temperatures are unchecked, and many such glasses soften or crystallise below 600 K.", "cautions": ["Some of these results are doubtful; see the notes after them."], "at_300_k_w_per_m_k": 0.128, "along_x_y_and_z_at_300_k_w_per_m_k": [0.133, 0.117, 0.135], "by_temperature_w_per_m_k": {"100 K": 0.12, "150 K": 0.125, "200 K": 0.127, "250 K": 0.127, "300 K": 0.128, "400 K": 0.129, "500 K": 0.129, "600 K": 0.129}, "notes_on_the_results": {"cautions": ["In this cell, some interpolated modes away from Γ are imaginary, and are left out."]}}, "dielectric_response": {"method": "Perturbation theory in r²SCAN+rVV10 by our DFT code, on one shifted k-point, with the ions' part from the harmonic modes at Γ. One soft mode can dominate that part in a cell.", "known_error": "These weren't checked against measurements, and defect levels in a quenched cell's gap can inflate them. In 99 chalcogenide cells the electronic constant was a median 6% above that of a method in VASP, and the static one 9%. In this cell, the program warned that the k-points may be too few for this response.", "electronic_dielectric_constant": 13.6, "static_dielectric_constant": 25.0, "mean_born_charges_e": {"As": 1.55, "Se": -1.51, "Te": -0.24}}, "notes_on_the_results": {"remarks": ["One melt gave no relaxation. The relaxation stalled."]}, "run_times": ["r²SCAN+rVV10 relaxation, perturbation theory with a field and Allen–Feldman sums in our DFT code (100 atoms): 3,142 s on 16 vCPUs (AMD EPYC)."]}